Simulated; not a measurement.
{"formula": "K2Li2PaSe4", "space_group": "C2/m", "property": "Bader charges", "method": {"name": "r²SCAN+rVV10, with Bader's analysis of the density", "program": "our DFT code", "known_error": "In our tests on over 100 crystals, our DFT code's and VASP's mean charges of an element differed by 0.01 e in the median, and by about 0.3 e at most, in perchlorates, where our DFT code's match a calculation with all the electrons."}, "notes": ["Sites are numbered by element in the order of the structure's list, and are given only where an element's atoms differ by 0.05 e or more.", "A Bader charge is not an oxidation state: in a salt it's usually smaller, and in an alloy it also counts how the atoms share the space.", "Our own script averages the atoms' charges, and gives any maximum of the density on a bond between two like atoms of a non-metal or metalloid to those atoms.", "The values leave out spin–orbit coupling.", "The remaining notes are on the crystal's structure and ground state.", "Few compounds of Pa have been made, so a missing competing phase is likelier than usual.", "A partly filled 5f shell has several states in r²SCAN, and a calculation can end in one that is up to 0.1 eV per atom above the lowest, with another gap and another ranking of the magnetic orders.", "r²SCAN puts the filled 5f levels of protactinium too high and the empty ones too low, so the real gap may be much wider than r²SCAN's.", "With spin–orbit coupling a gap in r²SCAN+rVV10 is usually too narrow, so it needn't be nearer the real one than the gap without.", "r²SCAN+rVV10 can choose the wrong magnetic order, or give one to a crystal that really has none."], "caution": "The crystal's structure or ground state is in some doubt; see the notes after the results.", "values": {"mean_charges_e": {"K": 0.81, "Li": 0.87, "Pa": 2.09, "Se": -1.36}, "charges_of_unlike_sites_e": {"Se1": -1.45, "Se2": -1.28}, "mean_basin_volumes_Å3": {"K": 22.3, "Li": 3.6, "Pa": 21.4, "Se": 40.6}}, "structure": {"cell": {"a": 15.361, "b": 4.246, "c": 7.719, "beta": 110.54}, "sites": [["K", "4i", 0.1384, 0, 0.5634], ["Li", "4i", 0.3169, 0, 0.0101], ["Pa", "2a", 0, 0, 0], ["Se", "4i", 0.1979, 0, 0.1778], ["Se", "4i", 0.4833, 0, 0.2401]], "relaxed_in": "r²SCAN+rVV10", "starting_structure": "a calculated one from the Alexandria database"}, "ground_state": {"method": "r²SCAN+rVV10", "program": "our DFT code", "energy_above_hull_meV_per_atom": 3, "magnetic_order": "antiferromagnetic"}, "notes_on_the_results": {"notes": ["The remaining notes are on the crystal's structure and ground state.", "The ground state's moments on protactinium are the spins alone, without the orbital moments that spin–orbit coupling brings. The real moments on protactinium, and their order, may be quite different, or they may vanish."]}, "run_times": {"this_property": ["Our DFT code, r²SCAN+rVV10 single point with Bader charges (18 atoms, 100 k-points, spin-polarised): 1.9 min on 16 vCPUs (Intel Xeon)."]}}